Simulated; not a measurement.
{"material": "amorphous SiO₂/largely crystalline HfO₂ with an oxide layer of 75% Dy and 25% Lu", "family": "dipole layers between amorphous silica and largely crystalline hafnia", "design": {"dopant": "Dy", "codopant": "Lu", "share": 25}, "added_cations_1e14_per_cm2": {"Dy": 5.44, "Lu": 1.81}, "method": "Learned potentials made this structure. NEP89 quenched the two films, and PET-MAD relaxed them, and then, with every mass set to 25 u, melted the middle of the stack at 5000 K, held it at 3200 K for 4.5 ps, cooled it to 1400 K in 9 ps and then to 100 K, and relaxed it. r²SCAN in our DFT code at 500 eV (PAW, Γ point, dipole correction) then relaxed it for up to 12 steps, towards 0.12 eV/Å. Atoms tagged 0 stayed where the potentials put them, and those tagged 2 moved as one body. The undoped stacks' and crystalline oxides' values were calculated beforehand in our DFT code, with the same PAW files. A threshold shift is the vacuum step of a blank, which is the same stack with a layer of HfO₂, less this stack's. The learned potential is poor for open 4f shells, so it melted Y in place of Dy, and only the DFT relaxation tells the two apart. There Dy is trivalent, with its 4f electrons held in the core, so their levels are left out of the gap.", "check_against_measurements": "This method missed its check: for six elements, differences between mean shifts were 0.32 V off, where 0.25 was allowed and predicting no change gives 0.44. That supports a large change's direction, and not its size. The other quantities are unchecked. Measured with Dy alone, in other stacks: about −0.25 V from a 1 nm cap, of which an unknown share reached the interface (Van Elshocht et al., Journal of Vacuum Science and Technology B 27, 209, 2009). No measured shift was compared for Lu.", "limits": "There is no silicon channel, gate metal or fixed charge, and the layer was put at the interface by hand. The potentials have no explicit long-range electrostatics. PET-MAD's energies favour large dipoles more than r²SCAN's do, so it probably exaggerates differences between layers. The slab's free faces can set its gap. The melt's height is fixed by an assumed volume for each oxide, which the added thickness mostly repeats.", "note": "This is one small glass. Its step scatters from glass to glass by 0.6 to 1.2 V, depending on the layer, so only the mean of many is a prediction. A state's shares are as our DFT code divides it among the atoms, and another division would give other shares.", "caution": "Some of these results are doubtful; see the notes after them.", "zero_of_the_shifts": "The blank only adds HfO₂ to HfO₂, which should shift nothing, yet its vacuum step lies 0.26 ± 0.05 V from that of the stack with no layer, for an unknown cause. So the zero of these shifts is unsure by about that much, and those from the blank were mostly more negative than the measured ones.", "threshold_shift_of_all_cells_V": {"mean": -0.38, "standard_error": 0.07, "cells": 128, "mean_from_the_stack_with_no_layer": -0.116}, "r2SCAN": {"vacuum_step_hafnia_less_silica_eV": 0.071, "slab_gap_eV": 3.548, "highest_filled_state_shares": {"O": 0.95, "Si": 0.0, "Hf": 0.05, "Dy": 0.0, "Lu": 0.0}, "lowest_empty_state_shares": {"O": 0.5, "Si": 0.05, "Hf": 0.02, "Dy": 0.42, "Lu": 0.01}, "threshold_shift_V": -1.337, "largest_force_left_eV_per_angstrom": 0.092, "dopants": {"Dy": {"effective_coordination_number": 5.34, "oxygen_bond_angstrom": 2.247, "share_of_its_oxygens_on_Si": 0.46, "share_of_its_oxygens_on_Hf": 0.58}, "Lu": {"effective_coordination_number": 4.42, "oxygen_bond_angstrom": 2.166, "share_of_its_oxygens_on_Si": 0.4, "share_of_its_oxygens_on_Hf": 0.6}}, "Si_O_Si_bridges": 42, "oxygens_on_one_Si": 12, "O_O_bonds": 0}, "structure_from_the_learned_potentials": {"cell_angstrom": [10.5, 10.5, 29.0], "elements": "O O Si O O O O O O Si Si O Si Si Si O O O Si O O O Si O O O Si Si O O Si O O O Si O Si O O Si O O O O O Si O Si O Si Si O O Si Si Si O O O O O Si O O O O Si Si O O O O Hf O O Hf Hf O O Hf O O O Hf O O O O O O O O O Hf O O O Hf Hf O O Hf O Hf O O Hf O Hf O Hf O O O Hf O Hf Hf O O O O O Hf Hf O Hf Hf Hf Hf O O O O O O Hf O O O O Hf O O Dy O Dy O Dy O Dy O Dy Lu O O O O O Lu Dy O O O", "tags": "01111011100000101111101111100001011011100010001001100011011011101101010121122121111122211211222211222111122221212111122222112112111111221122222211111111111111111111", "positions_angstrom": [[4.499, 5.243, 7.965], [2.02, 2.69, 9.606], [3.217, 2.716, 10.668], [7.843, 2.755, 14.789], [6.225, 7.438, 12.792], [5.368, 9.921, 7.795], [9.174, 3.98, 16.561], [9.067, 8.299, 9.377], [0.012, 6.291, 9.962], [0.792, 3.009, 8.616], [7.914, 2.068, 6.341], [8.447, 5.785, 8.475], [2.76, 0.124, 5.601], [0.438, 2.083, 5.831], [8.96, 6.687, 9.701], [2.792, 8.955, 5.187], [1.68, 7.286, 11.749], [7.918, 6.422, 10.935], [1.127, 8.693, 12.314], [7.952, 5.603, 15.112], [9.47, 0.508, 10.071], [0.823, 3.657, 5.446], [6.44, 6.284, 11.639], [6.155, 0.861, 9.83], [10.23, 9.083, 11.608], [8.091, 2.476, 11.347], [1.06, 3.336, 12.46], [3.788, 9.513, 7.988], [1.086, 4.467, 7.897], [6.609, 2.054, 5.336], [2.963, 7.455, 6.018], [5.314, 6.184, 10.414], [4.731, 3.863, 5.711], [6.402, 0.602, 12.629], [4.233, 5.27, 9.591], [4.02, 1.155, 5.182], [1.326, 6.0, 10.84], [2.338, 9.771, 12.005], [7.598, 9.461, 11.045], [8.201, 5.135, 7.018], [9.337, 1.757, 5.588], [6.716, 5.608, 6.449], [0.17, 2.172, 11.797], [8.079, 3.522, 7.045], [2.84, 0.066, 7.22], [6.01, 0.874, 8.211], [4.381, 3.726, 10.18], [5.057, 2.26, 5.869], [9.622, 5.495, 6.247], [9.457, 2.041, 10.687], [6.341, 10.443, 11.166], [3.342, 8.028, 7.495], [1.396, 0.926, 5.141], [5.08, 5.308, 6.436], [3.493, 10.13, 10.947], [7.771, 4.111, 15.735], [7.493, 1.018, 7.532], [3.743, 1.219, 10.88], [6.234, 4.935, 12.582], [1.676, 6.366, 6.035], [2.689, 5.684, 9.986], [0.494, 9.213, 15.358], [9.923, 3.01, 9.457], [4.261, 6.503, 5.638], [3.244, 9.521, 9.507], [0.832, 4.79, 11.803], [0.707, 5.04, 6.385], [9.126, 9.486, 10.492], [0.707, 1.94, 7.413], [2.694, 3.118, 12.174], [5.08, 1.998, 7.482], [0.226, 0.284, 15.257], [9.087, 4.718, 22.32], [1.867, 8.82, 16.214], [4.96, 2.213, 14.434], [3.836, 2.131, 23.426], [7.336, 2.132, 23.428], [5.659, 10.222, 20.067], [5.585, 6.08, 23.801], [2.874, 6.969, 15.849], [2.257, 2.199, 19.609], [5.771, 9.884, 15.962], [3.418, 7.284, 17.742], [2.026, 8.913, 18.44], [0.332, 8.854, 22.044], [9.088, 3.276, 23.85], [3.835, 8.854, 22.041], [3.806, 9.966, 18.247], [7.402, 2.486, 18.133], [3.84, 6.132, 21.842], [7.404, 5.016, 18.445], [2.086, 10.241, 20.178], [7.33, 8.852, 22.043], [9.08, 9.966, 22.327], [7.334, 6.134, 21.842], [9.081, 0.832, 23.8], [3.824, 4.677, 18.274], [0.302, 6.385, 19.772], [5.583, 9.97, 22.33], [7.34, 3.604, 22.034], [2.085, 3.273, 23.844], [0.351, 1.03, 19.718], [0.456, 10.229, 18.194], [5.684, 3.742, 18.56], [9.219, 4.967, 20.261], [0.336, 6.134, 21.841], [5.588, 4.72, 22.319], [5.584, 0.835, 23.807], [0.332, 7.377, 23.43], [9.085, 10.265, 20.139], [3.834, 7.378, 23.43], [4.628, 2.043, 17.822], [9.08, 8.522, 23.855], [5.531, 5.074, 20.181], [9.065, 3.705, 18.706], [1.023, 3.256, 14.048], [7.205, 6.55, 19.693], [0.334, 2.13, 23.424], [2.083, 6.078, 23.797], [3.838, 3.602, 22.032], [2.084, 0.831, 23.797], [0.332, 0.883, 21.841], [4.39, 7.76, 14.782], [7.365, 1.122, 19.761], [7.33, 7.378, 23.431], [9.005, 7.464, 19.865], [1.979, 3.713, 18.36], [2.083, 9.965, 22.325], [5.715, 9.112, 18.137], [3.754, 6.28, 19.656], [2.134, 2.993, 16.473], [9.091, 2.247, 20.089], [7.254, 10.431, 18.077], [0.358, 7.545, 18.082], [3.842, 0.883, 21.843], [2.084, 8.521, 23.853], [3.975, 1.02, 19.626], [5.633, 2.325, 20.068], [7.331, 0.884, 21.844], [0.336, 3.603, 22.03], [5.581, 8.525, 23.859], [2.088, 4.717, 22.319], [9.084, 6.08, 23.799], [5.586, 3.278, 23.845], [0.135, 2.28, 15.862], [9.7, 8.404, 15.925], [5.801, 6.019, 14.555], [6.239, 4.043, 16.321], [9.078, 8.984, 18.218], [0.162, 2.427, 18.138], [6.07, 1.547, 16.275], [3.852, 5.263, 15.078], [5.422, 9.36, 13.909], [9.944, 6.265, 16.397], [5.376, 7.58, 19.6], [4.946, 9.545, 11.433], [7.214, 7.741, 17.908], [2.034, 4.978, 20.144], [0.29, 4.996, 18.214], [3.195, 3.364, 14.716], [6.671, 2.76, 12.931], [2.105, 7.532, 19.96], [0.921, 8.601, 13.883], [1.21, 6.018, 15.512]]}, "structure_after_r2SCAN": {"cell_angstrom": [10.5, 10.5, 29.0], "elements": "O O Si O O O O O O Si Si O Si Si Si O O O Si O O O Si O O O Si Si O O Si O O O Si O Si O O Si O O O O O Si O Si O Si Si O O Si Si Si O O O O O Si O O O O Si Si O O O O Hf O O Hf Hf O O Hf O O O Hf O O O O O O O O O Hf O O O Hf Hf O O Hf O Hf O O Hf O Hf O Hf O O O Hf O Hf Hf O O O O O Hf Hf O Hf Hf Hf Hf O O O O O O Hf O O O O Hf O O Dy O Dy O Dy O Dy O Dy Lu O O O O O Lu Dy O O O", "tags": "01111011100000101111101111100001011011100010001001100011011011101101010121122121111122211211222211222111122221212111122222112112111111221122222211111111111111111111", "positions_angstrom": [[4.499, 5.243, 7.965], [2.057, 2.702, 9.562], [3.267, 2.726, 10.612], [7.975, 2.852, 14.714], [6.326, 7.481, 12.732], [5.368, 9.921, 7.795], [9.328, 4.116, 16.439], [9.097, 8.308, 9.32], [0.069, 6.314, 9.908], [0.792, 3.009, 8.616], [7.914, 2.068, 6.341], [8.447, 5.785, 8.475], [2.76, 0.124, 5.601], [0.438, 2.083, 5.831], [9.013, 6.701, 9.671], [2.792, 8.955, 5.187], [1.728, 7.309, 11.714], [8.002, 6.435, 10.922], [1.17, 8.723, 12.257], [8.09, 5.73, 14.987], [9.567, 0.51, 10.031], [0.823, 3.657, 5.446], [6.516, 6.313, 11.608], [6.18, 0.901, 9.812], [10.262, 9.055, 11.548], [8.152, 2.431, 11.336], [1.14, 3.36, 12.426], [3.788, 9.513, 7.988], [1.086, 4.467, 7.897], [6.609, 2.054, 5.336], [2.963, 7.455, 6.018], [5.39, 6.2, 10.378], [4.731, 3.863, 5.711], [6.469, 0.646, 12.596], [4.286, 5.286, 9.593], [4.02, 1.155, 5.182], [1.375, 6.026, 10.807], [2.358, 9.816, 11.946], [7.647, 9.508, 10.986], [8.201, 5.135, 7.018], [9.337, 1.757, 5.588], [6.716, 5.608, 6.449], [0.25, 2.181, 11.782], [8.079, 3.522, 7.045], [2.84, 0.066, 7.22], [6.01, 0.874, 8.211], [4.438, 3.736, 10.149], [5.057, 2.26, 5.869], [9.622, 5.495, 6.247], [9.525, 2.023, 10.691], [6.392, 10.486, 11.142], [3.342, 8.028, 7.495], [1.396, 0.926, 5.141], [5.08, 5.308, 6.436], [3.544, 10.147, 10.928], [7.925, 4.24, 15.618], [7.493, 1.018, 7.532], [3.789, 1.23, 10.804], [6.298, 4.975, 12.552], [1.676, 6.366, 6.035], [2.748, 5.704, 9.975], [0.603, 9.362, 15.268], [9.941, 3.021, 9.465], [4.261, 6.503, 5.638], [3.268, 9.506, 9.503], [0.886, 4.799, 11.745], [0.707, 5.04, 6.385], [9.175, 9.494, 10.439], [0.707, 1.94, 7.413], [2.765, 3.132, 12.118], [5.08, 1.998, 7.482], [0.345, 0.428, 15.119], [9.272, 4.926, 22.188], [2.0, 8.985, 16.086], [5.096, 2.273, 14.39], [4.021, 2.339, 23.293], [7.521, 2.34, 23.295], [5.852, 10.412, 19.932], [5.77, 6.288, 23.668], [2.955, 7.091, 15.736], [2.447, 2.387, 19.487], [5.921, 9.968, 15.904], [3.532, 7.406, 17.611], [2.192, 9.099, 18.31], [0.517, 9.063, 21.912], [9.273, 3.484, 23.717], [4.02, 9.062, 21.909], [3.984, 10.115, 18.122], [7.575, 2.67, 18.0], [4.024, 6.34, 21.709], [7.575, 5.208, 18.29], [2.259, 10.436, 20.035], [7.515, 9.061, 21.91], [9.265, 10.175, 22.195], [7.518, 6.342, 21.709], [9.266, 1.04, 23.667], [3.991, 4.828, 18.157], [0.476, 6.591, 19.646], [5.768, 10.178, 22.198], [7.525, 3.812, 21.901], [2.27, 3.481, 23.711], [0.526, 1.216, 19.6], [0.635, 10.445, 18.043], [5.848, 3.921, 18.436], [9.373, 5.187, 20.126], [0.521, 6.342, 21.708], [5.773, 4.928, 22.186], [5.769, 1.043, 23.674], [0.517, 7.585, 23.298], [9.268, 10.47, 19.995], [4.019, 7.586, 23.298], [4.822, 2.178, 17.701], [9.264, 8.73, 23.722], [5.717, 5.265, 20.042], [9.224, 3.9, 18.6], [1.141, 3.341, 14.013], [7.386, 6.727, 19.566], [0.519, 2.339, 23.292], [2.268, 6.286, 23.664], [4.023, 3.81, 21.899], [2.269, 1.04, 23.665], [0.516, 1.091, 21.708], [4.482, 7.84, 14.664], [7.542, 1.317, 19.636], [7.515, 7.586, 23.299], [9.178, 7.669, 19.734], [2.137, 3.905, 18.271], [2.268, 10.173, 22.193], [5.898, 9.287, 18.028], [3.925, 6.465, 19.53], [2.288, 3.096, 16.409], [9.246, 2.458, 19.984], [7.43, 10.633, 17.926], [0.53, 7.74, 17.957], [4.026, 1.091, 21.71], [2.268, 8.729, 23.72], [4.147, 1.189, 19.496], [5.804, 2.522, 19.943], [7.516, 1.092, 21.711], [0.521, 3.811, 21.897], [5.766, 8.733, 23.727], [2.272, 4.925, 22.186], [9.269, 6.288, 23.666], [5.771, 3.486, 23.712], [0.29, 2.397, 15.833], [9.797, 8.585, 15.852], [5.892, 6.082, 14.521], [6.38, 4.204, 16.181], [9.25, 9.177, 18.111], [0.329, 2.632, 18.068], [6.28, 1.651, 16.219], [3.932, 5.353, 15.018], [5.621, 9.406, 13.884], [10.043, 6.426, 16.303], [5.54, 7.751, 19.457], [5.003, 9.58, 11.405], [7.398, 7.921, 17.791], [2.2, 5.173, 20.008], [0.443, 5.189, 18.083], [3.336, 3.43, 14.662], [6.743, 2.81, 12.915], [2.284, 7.73, 19.84], [0.974, 8.671, 13.819], [1.277, 6.183, 15.364]]}, "notes_on_the_results": {"known_limit": "Where our DFT code holds a lanthanide's 4f shell in the core, it uses pslibrary's PAW files with an added f projector. That projector was set by agreement with VASP, so a repeat in VASP isn't wholly independent. "}, "run_times": ["melt and quench of 2 cells with the learned potential PET-MAD, 64 runs (164 atoms): 1,991 to 6,834 s each on 4 vCPUs (AMD EPYC, Intel Xeon).", "r²SCAN relaxation in our DFT code, 128 runs (164 atoms): 151 to 884 s each on 16 vCPUs (AMD EPYC, Intel Xeon).", "HSE06 single point in our DFT code, 4 runs (164 atoms): 485 to 964 s each on 16 vCPUs (AMD EPYC, Intel Xeon)."]}